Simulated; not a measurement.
{"formula": "Zr6In5Sn", "space_group": "Immm", "property": "plasma frequency and Fermi velocity", "method": {"name": "r²SCAN", "program": "The DFT code and BoltzTraP2 26.3.1", "known_error": "In our tests on 28 metals, its plasma frequencies missed the measured ones by 13% in the median and were mostly too high, most of all in the magnets Fe and FeSn, at 1.7 and 2.6 times the measured."}, "notes": ["BoltzTraP2 interpolated the bands from 2349 irreducible k-points. The sums over the Fermi surface are at 300 K, without spin–orbit coupling. The plasma frequency is Drude's, unscreened. All electrons are taken to have one mean free path λ, which isn't calculated. Correlations that make electrons heavier are left out."], "values": {"plasma_frequency_eV": 4.29, "rms_fermi_velocity_1e5_m_per_s": 5.49, "resistivity_times_mean_free_path_1e-16_ohm_m2": 15.5, "lowest_plasma_frequency_eV": 3.4, "highest_plasma_frequency_eV": 4.68, "resistivity_times_mean_free_path_along_best_axis_1e-16_ohm_m2": 13.1, "resistivity_times_mean_free_path_along_worst_axis_1e-16_ohm_m2": 22.8}, "structure": {"cell": {"a": 4.457, "b": 8.848, "c": 13.383}, "sites": [["Zr", "4g", 0, 0.2574, 0], ["Zr", "8l", 0, 0.2464, 0.3337], ["In", "2b", 0, 0.5, 0.5], ["In", "4i", 0, 0, 0.163], ["In", "4j", 0.5, 0, 0.3266], ["Sn", "2c", 0.5, 0.5, 0]], "relaxed_in": "r²SCAN", "starting_structure": "a calculated one from the Alexandria database"}, "ground_state": {"method": "r²SCAN", "program": "dft", "energy_above_hull_meV_per_atom": 32, "magnetic_order": "none"}, "notes_on_the_results": {"notes": ["The plasma frequency is 4.68 eV along c, 4.67 along a and 3.40 along b, with a root mean square of 4.29. On their own k-mesh, these sums have 0.51 states per eV and atom at the Fermi level.", "The resistivity times λ is 13.1 × 10⁻¹⁶ Ω m² along a, 13.7 along c and 22.8 along b, with a harmonic mean of 15.5."]}, "run_times": {"this_property": ["r²SCAN single point with band energies, 10 runs (12 atoms, 189 k-points): from 10 s (bands at 60 k-points) to 52 s (bands at 1,174 k-points) on 16 vCPUs (AMD EPYC), summing to 5.0 min.", "BoltzTraP2, band interpolation and Boltzmann transport, 5 runs (12 atoms, 6 bands): from 4 s (60 irreducible k-points) to 41 s (2,349 irreducible k-points) on 4 vCPUs (AMD EPYC), summing to 69 s.", "Together these used 85 vCPU-minutes."]}}